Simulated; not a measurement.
{"formula": "C8H4MnO4", "space_group": "P2/c", "property": "effective masses", "method": {"name": "r²SCAN+rVV10 without spin–orbit coupling or phonons, as the bare bands' conductivity masses, averaged over each edge's carriers at 300 K", "program": "The DFT code and BoltzTraP2 26.3.1", "known_error": "We have no test on magnets or on bands as narrow as its electrons' and holes', whose masses depend strongly on the functional, and whose real carriers often hop as small polarons."}, "notes": ["A carrier's mass is the harmonic mean over directions.", "The distance to the next band is the least at one k-point, among the states within 0.1 eV of the edge.", "The moments are held in their order, which a real crystal may have lost at 300 K. Another order, even of nearly the same energy, can halve or double a heavy mass.", "Values are capped at 50 mₑ. A heavier mass is only rough, and the interpolation's noise can make it far too light.", "The remaining notes are on the crystal's structure and ground state.", "Without a U, the gap in r²SCAN+rVV10 of a compound with moments on an open d shell can be several times too narrow.", "r²SCAN+rVV10 can choose the wrong magnetic order, or give one to a crystal that really has none."], "caution": "Some of these results are doubtful; see the notes after them.", "values": {"electron_mass_mₑ": 7.5, "electron_masses_by_direction_mₑ": {"along b": 3.8, "at 9° from the normal to the ab plane": 11, "at 9° from a": 24}, "electron_mass_within_layers_mₑ": 15, "electron_density_of_states_mass_mₑ": 8.1, "effective_density_of_conduction_states_at_300_K_per_cm3": 5.8e+20, "distance_to_the_next_conduction_band_of_its_spin_eV": 0.0, "hole_mass_mₑ": 33, "hole_masses_by_direction_mₑ": {"at 15° from the normal to the ab plane": 20, "at 15° from a": 32, "along b": "over 50"}, "hole_mass_within_layers_mₑ": 24, "hole_density_of_states_mass_mₑ": 11, "effective_density_of_valence_states_at_300_K_per_cm3": 8.8e+20, "distance_to_the_next_valence_band_of_its_spin_eV": 0.0}, "structure": {"cell": {"a": 4.643, "b": 13.312, "c": 6.166, "beta": 114.97}, "sites": [["Mn", "2e", 0, 0.0548, 0.25], ["H", "4g", 0.2707, 0.492, 0.9076], ["H", "4g", 0.4499, 0.3292, 0.4378], ["C", "4g", 0.1541, 0.4211, 0.8384], ["C", "4g", 0.1568, 0.239, 0.8396], ["C", "4g", 0.3082, 0.3308, 0.9252], ["C", "4g", 0.3441, 0.1477, 0.9603], ["O", "4g", 0.2015, 0.0697, 0.9876], ["O", "4g", 0.3598, 0.1547, 0.4576]], "relaxed_in": "r²SCAN+rVV10", "starting_structure": "a measured one from the Crystallography Open Database"}, "ground_state": {"method": "r²SCAN+rVV10", "program": "dft", "energy_above_hull_meV_per_atom": 187, "magnetic_order": "antiferromagnetic"}, "notes_on_the_results": {"notes": ["Holes: 19.8 mₑ at 15° from the normal to the ab plane, 32.3 at 15° from a and 96 along b, with a harmonic mean of 32.6. Within the layers the mass runs from 19.8 mₑ at 15° from the normal to the ab plane to 32.3 at 15° from a, with a harmonic mean of 24.5. Their density-of-states mass, with all bands and valleys, is 10.7 mₑ. At the edge's own wavevector, the next band of its spin lies 0.16 eV lower. Among the states within 0.1 eV of the edge, that vertical distance falls to zero.", "The gap of these bands, 1.95 eV, is well under HSE06's, 3.48, so their edges may be other states than the real ones, or have other shapes.", "The magnetic cell is twice as large as the crystal's primitive cell. That folds the bands, so the next band can be the same one, brought from another wavevector."]}, "run_times": {"this_property": ["r²SCAN+rVV10 single point with band energies, 5 runs (68 atoms, 72 k-points, spin-polarised): from 79 s (bands at 32 k-points) to 4.0 min (bands at 320 k-points) on 16 vCPUs (AMD EPYC), summing to 14 min.", "BoltzTraP2, band interpolation and Boltzmann transport (68 atoms, 16 bands, 329 irreducible k-points): 5 s on 4 vCPUs (Intel Xeon).", "Together these used 3.7 vCPU-hours."]}}